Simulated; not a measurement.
{"formula": "MgMoO4", "space_group": "C2/c", "property": "Seebeck coefficient against doping and temperature", "of": {"carriers": "holes"}, "method": {"name": "Boltzmann equation at a constant relaxation time, on HSE06's bands with spin–orbit coupling, as our own script fitted them to its levels and r²SCAN's", "program": "The DFT code and BoltzTraP2 26.3.1", "known_error": "In our only tests with gaps over 1 eV in r²SCAN, on three oxides and TiCoSb, whose gaps reach 2.2 eV, it fell short of all 14 measured coefficients, typically by a third."}, "notes": ["BoltzTraP2 interpolated the bands from 174 k-points that symmetry leaves distinct, and misses further points near the edges by about 1 meV.", "Each mass is that of one parabolic band with as many holes and the same conductivity or Seebeck coefficient.", "While one sign of carrier conducts, the coefficient depends on how the relaxation time changes with energy, and not on its length. The second set of values has scattering in proportion to the density of states, which in doped crystals missed measurements by more, nearly always falling short, and sometimes had the wrong sign.", "Doping only moves the Fermi level in the static crystal's bands, which is crude at 10²¹ per cm³. Phonon drag and polarons are left out, and whether the crystal can be so doped or so heated isn't calculated.", "The remaining notes are on the crystal's structure and ground state.", "In a wide-gap oxide of Ti, V, Nb, Ta, Mo or W, the gap in r²SCAN+rVV10 is typically 0 to 15% below the measured edge of absorption, by our tests."], "caution": "Some of these results are doubtful; see the notes after them.", "values": {"net_doping_per_cm3": [1e+18, 1e+19, 1e+20, 1e+21], "seebeck_coefficient_microvolt_per_K": {"300 K": [613, 415, 217, 51], "600 K": [684, 486, 289, 113], "900 K": [747, 549, 352, 171]}, "seebeck_coefficient_with_scattering_by_density_of_states_microvolt_per_K": {"300 K": [599, 400, 202, 6], "600 K": [648, 450, 251, 49], "900 K": [691, 492, 294, 96]}, "seebeck_coefficient_by_axis_microvolt_per_K": {"best conducting": {"300 K": [614, 415, 217, 49], "600 K": [681, 482, 285, 109], "900 K": [739, 541, 344, 163]}, "second": {"300 K": [612, 414, 216, 51], "600 K": [685, 487, 290, 109], "900 K": [745, 547, 350, 164]}, "third": {"300 K": [992, 798, 599, 286], "600 K": [984, 785, 581, 333], "900 K": [977, 779, 578, 364]}}, "conductivity_over_relaxation_time_1e18_per_ohm_m_s": {"300 K": [0.018, 0.18, 1.8, 14], "600 K": [0.015, 0.15, 1.4, 11], "900 K": [0.01, 0.1, 1.0, 8.1]}, "conductivity_over_relaxation_time_by_axis_1e18_per_ohm_m_s": {"best conducting": {"300 K": [0.032, 0.32, 3.2, 24], "600 K": [0.026, 0.26, 2.5, 19], "900 K": [0.017, 0.17, 1.7, 14]}, "second": {"300 K": [0.022, 0.22, 2.2, 17], "600 K": [0.018, 0.18, 1.7, 13], "900 K": [0.013, 0.12, 1.2, 9.8]}, "third": {"300 K": [2.1e-05, 0.00021, 0.0026, 0.27], "600 K": [0.00029, 0.0029, 0.031, 0.6], "900 K": [0.0007, 0.007, 0.072, 0.9]}}, "fermi_level_below_the_valence_band_top_eV": {"300 K": [-0.13, -0.07, -0.01, 0.12], "600 K": [-0.31, -0.19, -0.07, 0.09], "900 K": [-0.52, -0.35, -0.16, 0.04]}, "conductivity_mass_in_electron_masses": {"300 K": [1.5, 1.5, 1.6, 2.0], "600 K": [1.9, 1.9, 2.0, 2.6], "900 K": [2.8, 2.8, 2.8, 3.5]}, "seebeck_mass_in_electron_masses": {"300 K": [2.5, 2.5, 2.4, 1.7], "600 K": [2.2, 2.2, 2.2, 2.1], "900 K": [2.4, 2.4, 2.4, 2.5]}, "highest_power_factor_over_relaxation_time_1e10_W_per_m_K2_s": {"300 K": 9.0, "600 K": 16, "900 K": 24}, "doping_at_that_power_factor_per_cm3": {"300 K": 2e+20, "600 K": 4e+20, "900 K": 1e+21}, "seebeck_coefficient_at_that_power_factor_microvolt_per_K": {"300 K": 172, "600 K": 173, "900 K": 171}, "gap_of_these_bands_eV": 4.42}, "structure": {"cell": {"a": 6.279, "b": 12.014, "c": 4.828, "beta": 130.02}, "sites": [["Mg", "4e", 0, 0.0901, 0.25], ["Mo", "4e", 0, 0.5992, 0.25], ["O", "8f", 0.2171, 0.3175, 0.7317], ["O", "8f", 0.2441, 0.4587, 0.2203]], "relaxed_in": "r²SCAN+rVV10", "starting_structure": "a calculated one from the Alexandria database"}, "ground_state": {"method": "r²SCAN+rVV10", "program": "dft", "energy_above_hull_meV_per_atom": 45, "magnetic_order": "none"}, "notes_on_the_results": {"notes": ["The bands are r²SCAN's, corrected by a fit to HSE06's own levels at 45 k-points. Near the edges the fit misses a point that is left out of it by about 2 meV, on average.", "The bands have a gap of 4.42 eV, against a gap of 3.37 eV in r²SCAN with spin–orbit coupling.", "Within 0.3 eV of their top, the valence bands have maxima at Γ (one valley), at a point near k = (0.31, 0, 0.06) (2 valleys, 0.16 eV lower) and at a point near k = (0.06, 0.99, −0.44) (2 valleys, 0.29 eV lower). Here k is in the reciprocal axes of the conventional cell. Valleys with a barrier of under 15 meV between them count as one.", "The values without an axis are for grains of all orientations side by side. In so low a symmetry the axes are the conductivity's principal ones, which are found anew at each doping and temperature. It can conduct under 5% as well along the third as it does at best, so the coefficient there is of little use.", "The highest power factor is sought among the dopings of 10¹⁷ to 10²¹ per cm³ that give the coefficient the carriers' own sign, and leave the Fermi level within 0.5 eV of the gap. At 900 K it is still rising at one of those limits.", "The remaining notes are on the crystal's structure and ground state.", "The crystal lies 45 meV per atom above another structure of this formula, one built by analogy with a form of ZnMoO₄, in space group P2/c.", "Another structure of this formula, a measured one (COD 2300504) in space group C2/m, lies 27 meV per atom below the crystal."]}, "run_times": {"this_property": ["r²SCAN single point, 2 runs (12 atoms): 9 s (60 k-points) and 15 s (252 k-points) on 4 vCPUs (AMD EPYC).", "r²SCAN single point with band energies (12 atoms, 60 k-points, bands at 139 k-points): 10 s on 16 vCPUs (AMD EPYC).", "r²SCAN single point with band energies (12 atoms, 60 k-points, bands at 20 k-points): 9 s on 4 vCPUs (AMD EPYC).", "r²SCAN+SOC single point with band energies, 4 runs (12 atoms, 60 k-points): from 9 s (bands at 14 k-points) to 27 s (bands at 112 k-points) on 16 vCPUs (Intel Xeon), summing to 66 s.", "Gaussian-process model of a hybrid's correction to the bands, 3 runs: 1 to 2 s each on 4 vCPUs (Intel Xeon), summing to 5 s.", "HSE06+SOC single point with band energies, 2 runs (12 atoms, 36 k-points, light settings): 30 s (bands at 18 k-points) and 73 s (bands at 13 k-points) on 16 vCPUs.", "BoltzTraP2, band interpolation and Boltzmann transport (12 atoms, 11 bands, 174 irreducible k-points): 7 s on 4 vCPUs (Intel Xeon).", "BoltzTraP2, band interpolation and search for valleys (12 atoms, 11 bands, 174 irreducible k-points): 3 s on 4 vCPUs (Intel Xeon).", "Together these used 51 vCPU-minutes."]}}